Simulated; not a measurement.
{"formula": "Ce5Rh4", "space_group": "Pnma", "property": "a calculation that gave no result", "of": {"calculation": "magnetocrystalline anisotropy", "settings": {"functional": "r2SCAN", "self-consistent": false}}, "method": {"name": "magnetocrystalline anisotropy, for the crystal as relaxed in r²SCAN", "program": "dft"}, "notes": ["The remaining notes are on the crystal's structure and ground state.", "r²SCAN leaves the 4f electron of trivalent Ce at the Fermi level, which can make an insulator a metal. A partly filled 4f shell has several states in r²SCAN, and a calculation can end in one that is up to 0.1 eV per atom above the lowest.", "r²SCAN can give a metal moments that are too large, or that the real one lacks, and can choose the wrong order."], "caution": "The crystal's structure or ground state is in some doubt; see the notes after the results.", "structure": {"cell": {"a": 7.428, "b": 14.87, "c": 7.521}, "sites": [["Ce", "4c", 0.181, 0.25, 0.0281], ["Ce", "8d", 0.0141, 0.592, 0.6781], ["Ce", "8d", 0.1636, 0.6208, 0.1646], ["Rh", "4c", 0.0269, 0.25, 0.6294], ["Rh", "4c", 0.2958, 0.25, 0.3651], ["Rh", "8d", 0.1883, 0.0355, 0.9572]], "relaxed_in": "r²SCAN", "starting_structure": "a measured one from the Crystallography Open Database"}, "ground_state": {"method": "r²SCAN", "program": "dft", "energy_above_hull_meV_per_atom": 11, "magnetic_order": "ferromagnetic", "kind_of_order_is_decided_in_this_method": false}, "notes_on_the_results": {"notes": ["The anisotropy is not settled, since the spins' response to spin–orbit coupling could not be solved.", "The remaining notes are on the crystal's structure and ground state.", "The magnetic order is undecided, since the lowest states are too close to rank with confidence."]}, "run_times": {"this_calculation": ["r²SCAN single point with force-theorem magnetic anisotropy, stopped by an error (36 atoms, 75 k-points, spin-polarised): 40 min on 16 vCPUs (Intel Xeon)."]}}